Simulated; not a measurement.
{"film": "amorphous In–Zn oxide (In:Zn = 1:1)", "defect": "one H in an oxygen vacancy", "method": "Plane-wave PAW DFT in VASP 6.6.1, with the potentials In_d, Ga_d_GW, Zn, O and H, at 450 eV, in a periodic amorphous cell of about 72 metal atoms, made self-consistent at the one k-point (¼, ¼, ¼). Each run begins with a rough one in PBEsol, which in a charged cell gives a BRMIX warning, as it starts from neutral atoms. Every run is a single point at a structure that r²SCAN relaxed in our DFT code, in a cell that a learned potential had quenched. A defect's structure is a minimum from a search about one site. It needn't be the lowest there, nor its charge the stable one. The cell has one defect for about 100 O, and a uniform background cancels any charge. Its O are matched to the perfect film's by the least movement, which also names any vacant site, and a distance from the defect is from the nearest of that site and its H. r²SCAN and LAK are meta-GGAs, and HSE06 is a screened hybrid. A quadrupole coupling, as NMR sees it, is C_Q = eQV_zz/h, where V_zz is the largest principal value in size of the electric field gradient at the nucleus, with the atoms at rest and no spin. η is that tensor's asymmetry, from 0 to 1, and near 1 the sign of C_Q means little. Q is 2.85783 for ²H, −25.58 for ¹⁷O, 772 for ¹¹⁵In, 107 for ⁷¹Ga and 122 for ⁶⁷Zn, in mb (Pyykkö, Mol. Phys. 116, 1328, 2018), the last good to 8%. The cores are frozen, so their polarisation is left out. The atoms described are any H, any hydroxyl's O, the nearest metal to any H on metal and, where electrons are trapped, the nearby metal or pair of metals whose spheres gain most s electrons in r²SCAN. Beside an H, those must also match the metals that hold the electrons in our DFT code. If that leaves no O or no metal, the most changed one is added, which is that within 4 Å whose 1s level the defect moves most, up or down. In, Ga and Zn count as bonded to O within 2.65, 2.35 and 2.5 Å, and to H within 2.45, 2.2 and 2.25, and H to O within 1.3.", "film's_making": "The film is modelled by 7 cubic, periodic and stoichiometric cells of 162 atoms, with no surface and no hydrogen of their own. A learned potential cooled each from a melt, at 10 K/ps from 1,900 to 700 K, at no pressure. 5 more of this film's cells were dropped for beginning to crystallise. r²SCAN relaxed the cells to zero pressure, though a cube keeps a shear stress of about 1 GPa, and aged them: it put a vacancy (neutral, and +2) or a proton at each O, or a hydride beside each metal atom, relaxed, undid that and relaxed again, and kept any form that was over 0.04 eV lower with no O–O or metal–metal bond. A wider search can still find lower ones. A sputtered or ALD film isn't made so, and its structure may differ.", "known_errors": "Against PySCF's r²SCAN with all electrons in 11 small molecules, the gradients at In, Ga and Zn were on average 10 to 12% too small with the usual potentials, and 2 to 4% with semicore ones, which free the next s and p shells. With either they were about 4% too small at O, and 3% too large at H. In four cells of amorphous InGaZnO₄, semicore potentials raised In's by 10%, Ga's by 9% and Zn's by 4%. No value here is corrected for that. In five defects' cells with the usual potentials, a cutoff of 600 eV or four k-points moved an element's in r²SCAN by under 1% on average. No larger cell was tried, and no second code has repeated a film.", "lab_check": "Against seven measured couplings of Zn, Ga and O in crystalline oxides and hydroxides, r²SCAN's median miss was 20%, which misses our bar of 15%, LAK's 20% and HSE06's 18%. r²SCAN's were 20 to 26% too small at three Ga, 43% at the one Zn, and up to 17% too large at three O. With semicore potentials, which we tried afterwards, its median miss was 18%. We found none at In or H, or in a film.", "series": "Quadrupole couplings: single H atoms in oxygen vacancies in amorphous In–Zn oxide (In:Zn = 1:1)", "cell": {"name": "cell 5, site 105", "atoms_with_no_defect": "In36 Zn36 O90", "side_Å": 12.79, "film's_density_g/cm³": 6.32}, "charge": "+1", "hydrogen_is": "H on metal", "metals_about_the_vacant_site_in_the_perfect_film": "InZn2", "atoms_within_4_Å_of_the_defect_or_described_below,_by_their_numbers_in_this_cell,_xyz_in_Å": "the vacant site: 0.19 0.42 -0.03; H 161: 0.00 0.00 0.00; Zn 69: -1.26 -0.04 -1.07; In 20: -0.27 -0.62 1.69; Zn 54: 1.02 2.61 0.51; O 92: 1.04 1.46 2.05; O 146: -1.38 1.58 -2.01; O 128: 2.12 -1.82 -0.85; O 80: -3.04 -0.09 -0.09; O 107: -1.73 -1.72 -1.83; O 157: 1.02 -2.14 2.15; O 79: -1.81 -2.25 1.63; O 129: -0.51 3.69 -0.02; Zn 48: 3.42 -0.56 -0.38; Zn 39: -2.16 2.91 -0.78; Zn 45: 2.00 -2.88 0.71; O 142: -0.89 0.09 3.47; O 118: 2.34 3.24 -0.81; Zn 61: -0.05 1.86 -3.38; O 115: 3.74 0.87 0.86; In 5: -3.16 -2.21 -0.12", "about_this_form": ["This form is a minimum in r²SCAN, but not in HSE06. Relaxing it in HSE06 in our DFT code led to another structure, with a move of 0.6 Å. All values here, HSE06's included, are at r²SCAN's structure."], "nuclei": [{"nucleus": "²H of atom 161", "is": "an H on metal", "neighbours_(and_how_many_O_each_metal_has)": "Zn at 1.65 Å (3 O), In at 1.82 Å (4 O); nearest O at 2.72 and 2.91 Å", "C_Q_MHz": {"r²SCAN": 0.062, "LAK": 0.064, "HSE06": 0.063}, "η": {"r²SCAN": 0.53, "LAK": 0.53, "HSE06": 0.54}}, {"nucleus": "¹⁷O of atom 92", "is": "the most changed O within 4 Å", "neighbours_(and_how_many_O_each_metal_has)": "Zn at 1.92 Å (3 O), In at 2.21 Å (6 O), In at 2.22 Å (5 O), In at 2.48 Å (4 O)", "from_the_defect_Å": 2.47, "in_the_perfect_film": "Zn at 2.03 Å (4 O), In at 2.12 Å (6 O), In at 2.12 Å (5 O), In at 2.54 Å (5 O)", "moved_from_there_Å": 0.24, "in_the_perfect_film_in_r²SCAN": {"C_Q_MHz": 2.94, "η": 0.54}, "C_Q_MHz": {"r²SCAN": -3.07, "LAK": -3.0, "HSE06": -3.09}, "η": {"r²SCAN": 0.32, "LAK": 0.28, "HSE06": 0.36}}, {"nucleus": "⁶⁷Zn of atom 69", "is": "the nearest metal to an H on metal", "neighbours": "O at 1.88, 1.90 and 2.03 Å; H at 1.65 Å; nearest metal Zn at 2.90 Å", "from_the_defect_Å": 1.65, "in_the_perfect_film": "O at 1.87, 1.90, 1.92 and 2.11 Å; nearest metal Zn at 2.93 Å", "moved_from_there_Å": 0.13, "in_the_perfect_film_in_r²SCAN": {"C_Q_MHz": 31.1, "η": 0.48}, "C_Q_MHz": {"r²SCAN": -20.9, "LAK": -21.0, "HSE06": -21.8}, "η": {"r²SCAN": 0.78, "LAK": 0.83, "HSE06": 0.78}}], "other_atoms_within_4_Å": {"columns": "the atom (and its neighbours), its distance from the defect in Å, C_Q in MHz in the perfect film in r²SCAN, the same here in r²SCAN, LAK and HSE06, and η here in r²SCAN", "rows": ["In 20 (4 O and 1 H, was 5 O) 1.82 361 277 276 292 0.66", "Zn 54 (3 O, was 4 O) 2.40 -16.1 47.2 48.2 47.6 0.38", "O 146 (Zn4) 2.79 -2.72 3.14 2.98 3.24 0.52", "O 128 (InZn2) 2.92 5.14 4.66 4.42 4.75 0.56", "O 80 (InZn3) 3.05 -1.49 -1.20 -1.12 -1.31 0.25", "O 107 (In2Zn2) 3.05 1.57 1.56 1.42 1.67 0.51", "O 157 (InZn3) 3.20 2.39 2.60 2.39 2.76 0.33", "O 79 (In2Zn2) 3.31 1.70 1.79 1.61 1.96 0.49", "O 129 (In2Zn2) 3.34 2.81 2.81 2.61 2.95 0.72", "Zn 48 (4 O) 3.39 -30.6 -28.6 -28.7 -30.4 0.33", "Zn 39 (4 O) 3.51 36.7 33.3 34.0 33.7 0.60", "Zn 45 (3 O) 3.58 51.3 50.6 51.5 51.3 0.19", "O 142 (In2Zn) 3.59 3.45 3.74 3.29 4.03 0.68", "O 118 (In2Zn2) 3.63 -1.31 -1.85 -1.77 -1.89 0.03", "Zn 61 (4 O) 3.65 -27.0 -25.9 -26.0 -27.4 0.48", "O 115 (InZn3) 3.68 3.36 3.22 3.10 3.31 0.57", "In 5 (6 O) 3.85 -207 -192 -190 -201 0.65"]}, "run_times": ["r²SCAN ground state, with core levels and field gradients, in VASP, 2 runs (162 atoms): 806 to 1,143 s each on 16 vCPUs (AMD EPYC).", "LAK ground state, with core levels and field gradients, in VASP (162 atoms): 554 s on 16 vCPUs (AMD EPYC).", "HSE06 ground state, with core levels and field gradients, in VASP (162 atoms): 2,102 s on 16 vCPUs (AMD EPYC)."]}